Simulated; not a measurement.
{"formula": "Mg3VBr8", "space_group": "R-3m", "property": "Bader charges", "method": {"name": "r²SCAN+U+rVV10 (U = 1 eV on V), with Bader's analysis of the density", "program": "our DFT code", "known_error": "In our tests on over 100 crystals, our DFT code's and VASP's mean charges of an element differed by 0.01 e in the median, and by about 0.3 e at most, in perchlorates, where our DFT code's match a calculation with all the electrons."}, "notes": ["Sites are numbered by element in the order of the structure's list, and are given only where an element's atoms differ by 0.05 e or more.", "A Bader charge is not an oxidation state: in a salt it's usually smaller, and in an alloy it also counts how the atoms share the space.", "Our own script averages the atoms' charges, and gives any maximum of the density on a bond between two like atoms of a non-metal or metalloid to those atoms.", "The remaining notes are on the crystal's structure and ground state.", "In our tests on five chlorides and bromides, the gap in r²SCAN with a U was up to 1.5 eV too narrow.", "r²SCAN+U+rVV10 can choose the wrong magnetic order, or give one to a crystal that really has none."], "values": {"mean_charges_e": {"Mg": 1.71, "V": 1.35, "Br": -0.81}, "charges_of_unlike_sites_e": {"Br1": -0.86, "Br2": -0.79}, "mean_basin_volumes_Å3": {"Mg": 5.9, "V": 12.2, "Br": 35.7}}, "structure": {"cell": {"a": 7.638, "c": 18.792}, "sites": [["Mg", "9d", 0.5, 0, 0.5], ["V", "3b", 0, 0, 0.5], ["Br", "6c", 0, 0, 0.2465], ["Br", "18h", 0.1658, 0.8342, 0.5796]], "relaxed_in": "r²SCAN+U+rVV10 (U = 1 eV on V)", "starting_structure": "a calculated one from the Alexandria database"}, "ground_state": {"method": "r²SCAN+U+rVV10", "program": "our DFT code", "energy_above_hull_meV_per_atom": 0, "magnetic_order": "antiferromagnetic"}, "notes_on_the_results": {"notes": ["The remaining notes are on the crystal's structure and ground state.", "The spins lie 7.6 Å or more apart and hardly couple, so they would be paramagnetic at all but the lowest temperatures."]}, "run_times": {"this_property": ["Our DFT code, r²SCAN+U+rVV10 single point with Bader charges (24 atoms, 64 k-points, spin-polarised): 44 s on 16 vCPUs (Intel Xeon)."]}}